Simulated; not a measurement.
{"formula": "La2Pd3AuSn4", "space_group": "P-4m2", "property": "orbital make-up of the electronic states", "method": {"name": "r²SCAN, with Löwdin's projections of the states", "program": "our DFT code", "known_error": "In our tests on 61 crystals, our DFT code and VASP agreed within 0.05 eV on a centre and 1 point on a share nine times in ten, but another choice of orbitals often changes a share by 10 to 60% of itself, and typically moves a centre by 0.1 eV, or by 0.3 for an early metal's d and 0.7 for a metal's p."}, "notes": ["Our DFT code projects the states on free atoms' orbitals, made orthogonal by Löwdin's method, and our own script averages over energy, so counts and shares are approximate.", "A shell's centre is the mean energy of the middle 80% of its filled states, over all its element's atoms, and its marks are the means around their 10% and 90% points. Its count includes its share of the bonds, so a formally empty shell has one too.", "Energies are from the Fermi level, and states are counted down to −12 eV, or −17 for La 5d, Sn 5s and Sn 5p. A shell may have gaps between its marks, so its centre is a mean and needn't be a level. Weight in a distant band can pull a mark far out, and the centre too.", "Densities of states are of both spins, and are converged to about 5%, except beside narrow peaks and in dips. Those at the Fermi level are averaged over about 0.1 eV, so beside a steep edge they take in its tail.", "The rest of the states lies in shells that aren't named, such as most elements' outer s, or in no orbital, as between the atoms. Most metals' empty p shells aren't projected on, so their neighbours' counts and shares take in part of that weight.", "The d shell of La is wide enough to take in part of the neighbours' states, so its weight in the filled states and at the Fermi level can be too high.", "The f shell of La is empty in the free atom, so its count is mixed in from other states, and its weight in the filled states and at the Fermi level depends much on the projection.", "These states are calculated without spin–orbit coupling, which would split Au 5d and Sn 5p."], "structure": {"cell": {"a": 4.611, "c": 10.844}, "sites": [["La", "2g", 0, 0.5, 0.2441], ["Pd", "1a", 0, 0, 0], ["Pd", "2g", 0, 0.5, 0.6263], ["Au", "1b", 0.5, 0.5, 0], ["Sn", "1c", 0.5, 0.5, 0.5], ["Sn", "1d", 0, 0, 0.5], ["Sn", "2g", 0, 0.5, 0.8669]], "relaxed_in": "r²SCAN", "starting_structure": "a calculated one from the Alexandria database"}, "values": {"filled_shells": {"La 5d": {"electrons_per_atom": 2.1, "centre_eV": -2.15, "lower_mark_eV": -6.8, "upper_mark_eV": -0.3}, "La 4f": {"electrons_per_atom": 0.2, "centre_eV": -1.63, "lower_mark_eV": -4.9, "upper_mark_eV": -0.2}, "Pd 4d": {"electrons_per_atom": 9.3, "centre_eV": -3.36, "lower_mark_eV": -4.7, "upper_mark_eV": -1.9}, "Au 5d": {"electrons_per_atom": 9.6, "centre_eV": -5.03, "lower_mark_eV": -5.8, "upper_mark_eV": -3.4}, "Sn 5s": {"electrons_per_atom": 1.4, "centre_eV": -7.69, "lower_mark_eV": -9.4, "upper_mark_eV": -2.4}, "Sn 5p": {"electrons_per_atom": 2.8, "centre_eV": -2.92, "lower_mark_eV": -5.9, "upper_mark_eV": -0.5}}, "states_at_the_fermi_level_per_eV_per_atom": 0.45, "mean_states_per_eV_per_atom_in_ranges_from_the_fermi_level": {"−1.5 to 0 eV": 0.6, "−0.3 to 0 eV": 0.49, "0 to 0.3 eV": 0.41, "0 to 1.5 eV": 0.39}, "shares_at_the_fermi_level_percent": {"Sn 5p": 35, "La 5d": 32, "Pd 4d": 15, "Sn 5s": 5, "La 4f": 5, "Au 5d": 2, "the rest": 7}, "states_at_the_fermi_level_per_eV_per_atom_of_its_element": {"La 5d": 0.71, "La 4f": 0.1, "Pd 4d": 0.22, "Au 5d": 0.1, "Sn 5s": 0.057, "Sn 5p": 0.39}}, "ground_state": {"method": "r²SCAN", "program": "our DFT code", "energy_above_hull_meV_per_atom": 0, "magnetic_order": "none"}, "notes_on_the_results": {"notes": ["Within 1.5 eV of the Fermi level the density of states, per eV and atom and averaged over about 0.1 eV, is highest (0.71) at −1.30 eV. Within 1.5 eV of the Fermi level it is lowest (0.28) at +1.25 eV."]}, "run_times": {"this_property": ["Our DFT code, r²SCAN single point with density of states (10 atoms, 256 k-points, 1,176-point k-mesh for the density of states): 38 s on 16 vCPUs (AMD EPYC)."]}}